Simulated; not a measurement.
{"formula": "ZrSnO4", "space_group": "Cmmm", "property": "lattice thermal conductivity", "of": {"temperature_K": 600}, "method": {"name": "the phonons' Boltzmann equation with three-phonon, four-phonon and isotope scattering, and wave-like tunnelling between branches, on forces from r²SCAN", "program": "The DFT code, phono3py 4.13 and FourPhonon 1.3, with our own scripts for the force constants", "known_error": "In our test of r²SCAN near 300 K on 44 crystals that are bonded in three dimensions, it lay typically 13% above single crystals' measured values and 50% above polycrystals', and one in ten was off by a factor of 2."}, "notes": ["The crystal is taken as perfectly ordered, and any mixing of its elements on one kind of site, as in a solid solution, would usually lower the conductivity, and greatly if their masses differ widely.", "The conductivity is a mean over directions, for the perfect lattice as it is at 0 K, whether or not that survives to this temperature.", "The force constants were fitted to the forces in 156 randomly displaced supercells, with Born charges found by perturbation theory with r²SCAN.", "The strongest bonds set the cubic forces' share, which says little of a loosely held atom.", "The carriers' medians are weighted by the heat that each mode carries, and that of the free path needn't be the product of the other two. These medians follow whichever modes still carry the heat, so more scattering can raise them.", "Branches are counted from the lowest at each wavevector.", "The phonons' mesh has 1,666 wavevectors, and a listed mode's share of the heat is that of all its equivalent wavevectors together. The modes nearest Γ also stand for the longer waves that the mesh misses, so their shares, and those of the lowest frequencies, depend on the mesh.", "Tunnelling between branches is in the conductivity, and is left out of the shares of the heat and of the medians.", "The grains' walls are taken to scatter every phonon. The values by axis within one grain have the bulk crystal's tunnelling.", "An element's sites are numbered in the order in which the structure lists them.", "Wavevectors q are in the reciprocal axes of the conventional cell.", "The values leave out spin–orbit coupling.", "The remaining notes are on the crystal's structure and ground state.", "The gap in r²SCAN is typically 20 to 30% too narrow, by our tests."], "caution": "The crystal's structure or ground state is in some doubt; see the notes after the results.", "structure": {"cell": {"a": 6.799, "b": 6.866, "c": 3.218}, "sites": [["Zr", "2a", 0, 0, 0], ["Sn", "2c", 0.5, 0, 0.5], ["O", "4h", 0.1965, 0, 0.5], ["O", "4i", 0, 0.3076, 0]], "relaxed_in": "r²SCAN", "starting_structure": "a calculated one from the Alexandria database"}, "values": {"conductivity_W_per_m_K": 13, "conductivity_by_axis_W_per_m_K": {"a": 11, "b": 12, "c": 18}, "isotopically_pure_conductivity_W_per_m_K": 14, "conductivity_in_100_nm_grains_W_per_m_K": 9.4, "conductivity_by_axis_within_one_100_nm_grain_W_per_m_K": {"a": 7.3, "b": 8.4, "c": 12}, "frequency_below_which_heat_is_carried_in_100_nm_grains_cm-1": {"50%": 119, "90%": 288}, "percent_of_heat_by_the_lowest_three_branches_in_100_nm_grains": 66, "lattice_thermal_diffusivity_mm2_per_s": 4.4, "isochoric_heat_capacity_MJ_per_m3_K": 3.06, "heat_carriers": {"median_free_path_nm": 25, "median_speed_km_per_s": 4.0, "median_lifetime_ps": 6.0, "percent_of_heat_capacity_that_carries_half_the_heat": 1.7}, "frequency_below_which_heat_is_carried_cm-1": {"50%": 94, "90%": 256}, "percent_of_heat_by_frequency_cm-1": {"0 to 50": 17, "50 to 100": 35, "100 to 150": 21, "150 to 200": 10, "200 to 250": 5, "250 to 300": 5, "300 to 350": 2, "over 350": 4}, "percent_of_heat_by_branch": {"1": 27, "2": 26, "3": 23, "4": 6, "5": 5, "6": 2, "7 to 18": 11}, "modes_that_carry_the_most_heat": [{"branch": 3, "at": "q = (0, 0, 1/17)", "equivalent_wavevectors": 2, "frequency_cm-1": 52, "speed_km_per_s": 8.5, "lifetime_ps": 53, "percent_of_heat": 3.1}, {"branch": 2, "at": "q = (0, 0, 1/17)", "equivalent_wavevectors": 2, "frequency_cm-1": 25, "speed_km_per_s": 4.0, "lifetime_ps": 160, "percent_of_heat": 2.1}, {"branch": 2, "at": "q = (1/7, 0, 0)", "equivalent_wavevectors": 2, "frequency_cm-1": 29, "speed_km_per_s": 4.0, "lifetime_ps": 120, "percent_of_heat": 1.9}, {"branch": 3, "at": "q = (1/7, 1/7, 1/17)", "equivalent_wavevectors": 8, "frequency_cm-1": 82, "speed_km_per_s": 7.1, "lifetime_ps": 12, "percent_of_heat": 1.7}, {"branch": 1, "at": "q = (0, 1/7, 1/17)", "equivalent_wavevectors": 4, "frequency_cm-1": 30, "speed_km_per_s": 3.5, "lifetime_ps": 80, "percent_of_heat": 1.6}, {"branch": 1, "at": "q = (1/7, 1/7, 1/17)", "equivalent_wavevectors": 8, "frequency_cm-1": 45, "speed_km_per_s": 3.8, "lifetime_ps": 37, "percent_of_heat": 1.5}, {"branch": 3, "at": "q = (0, 1/7, 1/17)", "equivalent_wavevectors": 4, "frequency_cm-1": 71, "speed_km_per_s": 7.5, "lifetime_ps": 15, "percent_of_heat": 1.4}, {"branch": 3, "at": "q = (1/7, 0, 1/17)", "equivalent_wavevectors": 4, "frequency_cm-1": 74, "speed_km_per_s": 7.6, "lifetime_ps": 14, "percent_of_heat": 1.3}], "heat_capacity_weighted_anharmonic_linewidth_percent_of_frequency": 3.0, "cubic_forces_at_classical_thermal_displacements_percent_of_harmonic": 19, "four_phonon_percent_of_heat_carrying_phonons_scattering": 7, "tunnelling_percent_of_conductivity": 4}, "ground_state": {"method": "r²SCAN", "program": "dft", "energy_above_hull_meV_per_atom": 41, "magnetic_order": "none"}, "notes_on_the_results": {"notes": ["The conductivity would be 8% higher without four-phonon scattering, and 1% higher in the relaxation-time approximation.", "Our own correction for the longest sound waves, which phono3py's mesh samples poorly, gives 10% of the conductivity.", "Tunnelling isn't calculated again for the mean values without four-phonon scattering, with one isotope of each element and in grains, but is held at 0.53 W/(m K).", "By the fitted force constants, the lowest optical mode at Γ is 123 cm⁻¹, with 100% of its kinetic energy on O (50% on O1 and 50% on O2); and the lowest mode of the waves that double the cell, at q = (1, 0, 1/2), is 69 cm⁻¹, moving the atoms mostly along a, with 72% of its kinetic energy on Zr and 28% on O (16% on O2 and 13% on O1).", "A separate calculation of its harmonic spectrum, by frozen waves, found no imaginary mode at its own wavevectors.", "The remaining notes are on the crystal's structure and ground state.", "Learned potentials relaxed some other structures of this formula and put them higher, and DFT didn't calculate them, so one may still be lower."]}, "run_times": {"this_property": ["Drawing of randomly displaced supercells: 2 s on 4 vCPUs (AMD EPYC).", "r²SCAN single point, 158 runs: from 7 s (18 atoms, 12 k-points) to 16 s (30 atoms, 16 k-points) on 4 vCPUs (AMD EPYC), summing to 30 min.", "r²SCAN single point, 2 runs (30 atoms, 3×3×3 k-mesh): 9 to 10 s each on 16 vCPUs (AMD EPYC).", "r²SCAN DFPT permittivity and Born charges with their ground state (6 atoms, 192 k-points, further k-points of its own for the field's response): 17 s on 4 vCPUs (Intel Xeon 6975P-C).", "phono3py and FourPhonon, phonon Boltzmann transport with three-phonon scattering and randomly sampled four-phonon processes, after a fit of force constants to given forces (6 atoms, 1,666 three-phonon q-points): 8.4 min on 16 vCPUs (AMD EPYC).", "Together these used 4.3 vCPU-hours."]}}